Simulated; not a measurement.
{"film": "amorphous In–Ga–Zn oxide (In:Ga:Zn = 2:1:2)", "defect": "one added H", "method": "Plane-wave PAW DFT in VASP 6.6.1, with the potentials In_d, Ga_d_GW, Zn, O and H, at 450 eV, in a periodic amorphous cell of about 72 metal atoms, made self-consistent at the one k-point (¼, ¼, ¼). Each run begins with a rough one in PBEsol, which in a charged cell gives a BRMIX warning, as it starts from neutral atoms. Every run is a single point at a structure that r²SCAN relaxed in our DFT code, in a cell that a learned potential had quenched. A defect's structure is a minimum from a search about one site. It needn't be the lowest there, nor its charge the stable one. The cell has one defect for about 100 O, and a uniform background cancels any charge. Its O are matched to the perfect film's by the least movement, which also names any vacant site, and a distance from the defect is from the nearest of that site and its H. r²SCAN and LAK are meta-GGAs, and HSE06 is a screened hybrid. A shift is a core electron's binding energy, as XPS sees it, less its element's mean in the perfect cell. An initial-state shift has no hole, and is that of the depth of r²SCAN's 1s level, for the metals too. A shift with the hole comes from the cost in total energy of taking an electron from one atom's O 1s, In 3d, Ga 2p or Zn 2p shell and out of the cell, while the valence electrons relax, without spin, and the atoms and the other core electrons are held. That cost less the 1s level's depth is set against its mean over eight O, or two atoms of that metal, drawn at random from the perfect cell, and the difference is added to the initial-state shift. A defect's cell is aligned with the perfect one on the levels of the half of the atoms that lie furthest from the defect. The atoms described are any hydroxyl's O, the nearest metal to any H on metal and, where electrons are trapped, the nearby metal or pair of metals whose spheres gain most s electrons in r²SCAN. Beside an H, those must also match the metals that hold the electrons in our DFT code. If that leaves no O or no metal, the most changed one is added, which is that within 4 Å whose 1s level the defect moves most, up or down. In, Ga and Zn count as bonded to O within 2.65, 2.35 and 2.5 Å, and to H within 2.45, 2.2 and 2.25, and H to O within 1.3.", "film's_making": "The film is modelled by 7 cubic, periodic and stoichiometric cells of 161 atoms, with no surface and no hydrogen of their own. A learned potential cooled each from a melt, at 10 K/ps from 1,900 to 700 K, at no pressure. 1 more of this film's cells was dropped for beginning to crystallise. r²SCAN relaxed the cells to zero pressure, though a cube keeps a shear stress of about 1 GPa, and aged them: it put a vacancy (neutral, and +2) or a proton at each O, or a hydride beside each metal atom, relaxed, undid that and relaxed again, and kept any form that was over 0.04 eV lower with no O–O or metal–metal bond. A wider search can still find lower ones. A sputtered or ALD film isn't made so, and its structure may differ.", "known_errors": "An initial-state shift can have the wrong sign beside a defect: in our first 450 or so defects, r²SCAN's hole added 0.4 to 1.0 eV at a hydroxyl, and took 0.3 to 1.0 eV from a metal with trapped electrons, 0.2 ± 0.1 from a hydride's metal and 0.1 ± 0.2 from an O beside a vacancy. Beside a charged defect that was alone, with no free carriers, the shifts would be roughly 0.2 eV higher for each positive charge and lower for each negative one, which can be 100% of them, and that isn't added. The few drawn atoms leave the zero of the shifts with a hole unsure by about 0.04 eV, or 8% of a shift of 0.5 eV. In five defects' cells, a cutoff of 600 eV or four k-points moved r²SCAN's shifts by at most 0.01 eV, or 2% of their mean size. Between gases, such shifts were within about 5% of those of PySCF with all electrons, though each metal had only two or three gases. No larger cell was tried, and no second code has repeated a film.", "lab_check": "Against hydroxyls' measured O 1s shifts in eight crystalline hydroxides and oxyhydroxides, r²SCAN's were 14% (0.16 eV) off on average, mostly too small, which passes our bar of 25%. LAK's and HSE06's were 12% off. In amorphous InGaZnO₄, ZnGa₂O₄ and ZnAl₂O₄, seven separations of O 1s from a metal's line, less the same in that metal's own oxide, were 92% (0.23 eV) off in r²SCAN, which misses that bar, though the sources themselves scatter by 0.1 to 0.3 eV. The shifts of metal–metal bonds in GaSe and InSe had the right sign and were 33% too small, but are too few for a test. No shift at a vacancy or a hydride was checked.", "series": "XPS shifts: added H atoms in amorphous In–Ga–Zn oxide (In:Ga:Zn = 2:1:2)", "cell": {"name": "cell 1, site 81", "atoms_with_no_defect": "In28 Ga14 Zn28 O91", "side_Å": 12.74, "film's_density_g/cm³": 6.03}, "charge": "−1", "hydrogen_is": "H on metal", "atoms_within_4_Å_of_the_defect_or_described_below,_by_their_numbers_in_this_cell,_xyz_in_Å": "H 161: 0.00 0.00 0.00; Zn 60: -0.27 0.94 1.55; In 22: -0.84 -0.05 -1.68; Zn 51: -1.15 -1.76 1.25; O 127: 1.80 0.61 1.69; O 112: -1.61 1.82 -0.99; O 139: 0.40 -1.88 -1.90; O 95: -2.30 -1.45 -0.52; O 80: -1.95 -0.09 1.96; O 70: 0.66 -2.48 1.34; O 88: 0.12 2.77 0.94; O 153: 2.72 0.18 -1.53; In 15: 2.18 2.42 0.59; Zn 61: 0.64 -3.28 -0.43; Ga 28: -0.45 3.24 -0.97; O 81: 1.42 2.91 -1.44; In 7: 2.43 -1.57 2.05; O 97: 0.22 0.97 -3.48; Zn 69: 1.91 1.48 -2.74; In 4: -3.65 -0.23 0.71; O 145: -0.22 1.37 3.53; In 3: 2.61 -1.84 -2.10; O 131: -2.52 0.18 -3.09", "about_this_form": ["This form came from a search for H on metal, which usually isn't the lowest at this charge: in r²SCAN a hydroxyl beside a metal–metal bond is often lower."], "atoms": [{"line": "O 1s of atom 112", "is": "the most changed O within 4 Å", "neighbours_(and_how_many_O_each_metal_has)": "Ga at 1.84 Å (5 O), Zn at 1.91 Å (4 O), In at 2.13 Å (5 O)", "from_the_defect_Å": 2.62, "in_the_perfect_film": "Ga at 1.88 Å (5 O), Zn at 1.99 Å (4 O), In at 2.09 Å (5 O)", "moved_from_there_Å": 0.23, "initial-state_shift_in_r²SCAN_eV": -0.7, "of_which_the_change_from_the_perfect_film_eV": -0.61, "shift_with_the_hole_eV": {"r²SCAN": -0.7, "LAK": -0.72, "HSE06": -0.75}}, {"line": "Zn 2p of atom 60", "is": "the nearest metal to an H on metal", "neighbours": "O at 1.97, 2.01, 2.03 and 2.10 Å; H at 1.83 Å; nearest metal Zn at 2.85 Å", "from_the_defect_Å": 1.83, "in_the_perfect_film": "O at 1.93, 1.94, 2.00 and 2.05 Å; nearest metal Zn at 3.01 Å", "moved_from_there_Å": 0.21, "initial-state_shift_in_r²SCAN_eV": -0.3, "of_which_the_change_from_the_perfect_film_eV": -0.15, "shift_with_the_hole_eV": {"r²SCAN": -0.69, "LAK": -0.75, "HSE06": -0.76}}], "other_atoms_within_4_Å": {"columns": "the atom (and its neighbours), its distance from the defect in Å, its initial-state shift in r²SCAN, and the change in that from the perfect film, in eV", "rows": ["In 22 (5 O and 1 H, was 5 O) 1.88 0.08 -0.12", "Zn 51 (4 O) 2.44 -0.07 0.09", "O 127 (In3Zn) 2.54 -0.39 -0.24", "O 139 (In2Zn2) 2.70 0.30 -0.29", "O 95 (In3Zn, was In3) 2.77 -0.02 0.37", "O 80 (In2Zn2) 2.77 -0.11 -0.39", "O 70 (InZn2) 2.90 -0.12 0.02", "O 88 (In2GaZn) 2.92 -0.29 -0.24", "O 153 (InGaZn) 3.13 0.38 -0.02", "In 15 (5 O) 3.31 0.17 -0.04", "Zn 61 (4 O) 3.37 0.11 0.02", "Ga 28 (5 O) 3.41 -0.45 -0.20", "O 81 (InGaZn2) 3.54 0.16 -0.04", "In 7 (5 O) 3.55 0.15 0.09", "O 97 (In2Zn2, was In2Zn) 3.61 -0.07 -0.08", "Zn 69 (4 O) 3.66 0.01 -0.02", "In 4 (5 O) 3.73 -0.22 -0.04", "O 145 (In2Zn) 3.79 -0.99 -0.18", "In 3 (5 O) 3.82 -0.04 -0.01", "O 131 (InZn3) 4.00 0.12 -0.03"]}, "initial-state_shifts_in_r²SCAN_of_the_cell's_91_O": {"mean_change_from_the_perfect_film_of_the_12_within_4_Å_eV": -0.14, "greatest_eV": {"here": 1.13, "at_the_same_sites_in_the_perfect_film": 1.14}, "number_over_+0.8_eV": {"here": 1, "at_the_same_sites_in_the_perfect_film": 1}}, "rough_addition_to_the_shifts_beside_the_defect_if_it_were_alone,_with_no_background_or_free_carriers,_as_a_point_charge_in_the_film's_calculated_static_permittivity_eV": -0.2, "mean_seconds_for_one_hole_on_16_vCPUs,_with_the_last_two_starting_from_r²SCAN's_orbitals": {"the start in PBEsol": 179, "r²SCAN": 312, "LAK": 432, "HSE06": 2272}, "run_times": ["r²SCAN ground state, with core levels and field gradients, in VASP, 2 runs (161 to 162 atoms): 474 to 555 s each on 16 vCPUs (Intel Xeon).", "single points with a core hole in r²SCAN, then LAK, then HSE06, in VASP, 2 runs (162 atoms): 3,081 to 3,312 s each on 16 vCPUs (AMD EPYC).", "LAK ground state, with core levels and field gradients, in VASP (162 atoms): 641 s on 16 vCPUs (Intel Xeon).", "HSE06 ground state, with core levels and field gradients, in VASP (162 atoms): 2,446 s on 16 vCPUs (Intel Xeon)."]}